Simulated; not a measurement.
{"formula": "Li3Pm3ZrSe8", "space_group": "R-3m", "property": "band gap", "method": {"name": "HSE06, without phonons or spin–orbit coupling", "program": "our DFT code", "known_error": "In our tests on six semiconductors with 4f electrons in the core, HSE06's gap was narrower than the measured one, mostly an edge of absorption, by 0.35 eV on average and by up to 0.6."}, "notes": ["Real 4f levels can lie within the gap, and absorb light below it.", "The remaining notes are on the crystal's structure and ground state.", "Pm is calculated as trivalent, with its 4f electrons held in the core, so their moment and levels are left out. Its PAW file is pslibrary's, regenerated with an added f projector that was set by agreement with VASP."], "structure": {"cell": {"a": 8.206, "c": 19.248}, "sites": [["Li", "9d", 0.5, 0, 0.5], ["Pm", "9e", 0.5, 0, 0], ["Zr", "3a", 0, 0, 0], ["Se", "6c", 0, 0, 0.2463], ["Se", "18h", 0.1556, 0.8444, 0.0827]], "relaxed_in": "r²SCAN+rVV10", "starting_structure": "a calculated one from the Alexandria database"}, "values": {"band_gap_eV": 1.76, "gap_type": "direct", "valence_top_at": "Γ", "conduction_bottom_at": "Γ", "least_direct_gap_eV": 1.76}, "ground_state": {"method": "r²SCAN+rVV10", "program": "our DFT code", "energy_above_hull_meV_per_atom": 23, "band_gap_eV": 1.34, "magnetic_order_without_4f_moments": "none"}, "run_times": {"this_property": ["Our DFT code, HSE06 single point with band energies (15 atoms, 50 k-points, bands at 2 k-points): 2.7 min on 16 vCPUs (Intel Xeon)."]}}